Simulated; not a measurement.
{"formula": "Mg2SnSiP4", "space_group": "I-4", "property": "second-order optical susceptibility", "method": {"name": "r²SCAN perturbation theory to third order, for the electrons at low frequency with the ions held", "program": "The DFT code, with our own scripts for the figures over directions", "known_error": "In our tests on 17 crystals with gaps over 1.5 eV in r²SCAN, a main entry was typically 15% from the one measured with infrared light and at worst 3 times it, in NaNO₂, and small entries were far rougher."}, "notes": ["The response has local fields but no excitons, and keeps r²SCAN's own gap, which is about 2.0 eV on its k-mesh, though a mesh can miss the band edges.", "d is half of χ⁽²⁾, in Voigt's notation with x, y and z along a, b and c. Symmetry, and Kleinman's at low frequency, gives the entries that aren't listed, and all change sign in the inverted crystal.", "A powder's d is Kurtz and Perry's root mean square over orientations, which ignores phase matching. The largest d is a size, without its sign.", "The values leave out spin–orbit coupling.", "The remaining notes are on the crystal's structure and ground state.", "The gap in r²SCAN is typically 20 to 30% too narrow, by our tests."], "values": {"powder_d_pm_per_V": 41.8, "largest_d_with_pump_and_harmonic_polarised_alike_pm_per_V": 57.1, "light_polarised_for_that_d": "at θ = 55° from z and φ = 36° from x", "d_pm_per_V": {"d14": -47.2, "d31": -14.6}, "refractive_indices_for_light_polarised": {"across c": 2.791, "along c": 2.882}, "miller_ratio_pm_per_V": 0.124}, "structure": {"cell": {"a": 5.8, "c": 10.888}, "sites": [["Mg", "2a", 0, 0, 0], ["Mg", "2c", 0, 0.5, 0.25], ["Sn", "2b", 0, 0, 0.5], ["Si", "2d", 0, 0.5, 0.75], ["P", "8g", 0.2287, 0.273, 0.8661]], "relaxed_in": "r²SCAN", "starting_structure": "a calculated one from the Open Quantum Materials Database"}, "ground_state": {"method": "r²SCAN", "program": "dft", "energy_above_hull_meV_per_atom": 4, "magnetic_order": "none"}, "notes_on_the_results": {"notes": ["Miller's ratio is the powder's d over the cube of the mean linear susceptibility. The run bounds its own numerical error at 0.04 pm/V in an entry of d."]}, "run_times": {"this_property": ["r²SCAN DFPT Raman tensors and χ⁽²⁾ with their ground state (8 atoms, 4×4×4 k-mesh, 6×6×6 k-mesh for the density and further k-points of its own for the field's response): 58 s on 16 vCPUs (AMD EPYC)."]}}